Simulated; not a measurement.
{"formula": "Ba2MgFe2B2P4O18", "space_group": "P1", "property": "electric field gradients and quadrupole couplings", "method": {"name": "r²SCAN+U (U = 2.5 eV on Fe)", "program": "dft", "known_error": "In our tests on 74 crystals, none a known magnet or with a U, 83 quadrupole couplings lay typically 10% from the measured ones, but small ones can be far off, and in four salts with nearly degenerate d orbitals Fe's Mössbauer splittings were mostly 1.6 to 3 times too large."}, "notes": ["The gradients are for atoms at rest. Vzz is the tensor's principal value of largest size. A coupling is the size of eQVzz/h, for the isotope's tabulated quadrupole moment Q (Stone, IAEA, INDC(NDS)-0833, 2021). A site's number counts its element's sites in the structure's order.", "The gradients are those of the magnetic state, whose order, uneven filling of the orbitals or slight distortion can give a site a gradient or an asymmetry that the structure's symmetry forbids. Where it makes a site's atoms differ, the largest is given. An NQR line leaves out the hyperfine field of that order, which would split it.", "The remaining notes are on the crystal's structure and ground state.", "In our tests on oxides, the gap in r²SCAN with a U missed measured ones by 0.5 eV on average, and was about as often too wide as too narrow.", "r²SCAN+U can choose the wrong magnetic order, or give one to a crystal that really has none."], "caution": "Some of these results are doubtful; see the notes after them.", "structure": {"cell": {"a": 5.333, "b": 8.173, "c": 9.071, "alpha": 85.84, "beta": 89.51, "gamma": 79.43}, "sites": [["Ba", "1a", 0, 0, 0], ["Ba", "1a", 0.4953, 0.2312, 0.4247], ["Mg", "1a", 0.0244, 0.6669, 0.2605], ["Fe", "1a", 0.0508, 0.9041, 0.5643], ["Fe", "1a", 0.4537, 0.3061, 0.885], ["B", "1a", 0.678, 0.607, 0.9504], ["B", "1a", 0.8013, 0.5993, 0.4994], ["P", "1a", 0.4903, 0.8086, 0.3026], ["P", "1a", 0.5293, 0.91, 0.7872], ["P", "1a", 0.9716, 0.3701, 0.1419], ["P", "1a", 0.9843, 0.2947, 0.6583], ["O", "1a", 0.077, 0.4231, 0.2851], ["O", "1a", 0.1828, 0.2753, 0.0523], ["O", "1a", 0.248, 0.3341, 0.6802], ["O", "1a", 0.2708, 0.867, 0.7546], ["O", "1a", 0.3143, 0.7595, 0.1884], ["O", "1a", 0.344, 0.9386, 0.3971], ["O", "1a", 0.4923, 0.0474, 0.8972], ["O", "1a", 0.5007, 0.5266, 0.919], ["O", "1a", 0.5835, 0.6393, 0.4057], ["O", "1a", 0.6788, 0.9507, 0.6515], ["O", "1a", 0.7113, 0.7613, 0.881], ["O", "1a", 0.7296, 0.858, 0.2326], ["O", "1a", 0.7573, 0.2733, 0.167], ["O", "1a", 0.7932, 0.4555, 0.5865], ["O", "1a", 0.8497, 0.2458, 0.7966], ["O", "1a", 0.8724, 0.5549, 0.0618], ["O", "1a", 0.9901, 0.6866, 0.4847], ["O", "1a", 0.9978, 0.1664, 0.5401]], "relaxed_in": "r²SCAN+U (U = 2.5 eV on Fe)", "starting_structure": "a calculated one from the Materials Project"}, "values": {"sites": {"Ba1": {"Vzz_1e21_V_per_m2": 5.33, "asymmetry": 0.68, "isotope": "137Ba", "quadrupole_coupling_size_MHz": 30.4, "highest_NQR_line_MHz": 16.3}, "Ba2": {"Vzz_1e21_V_per_m2": 7.45, "asymmetry": 0.64, "isotope": "137Ba", "quadrupole_coupling_size_MHz": 42.5, "highest_NQR_line_MHz": 22.6}, "Mg": {"Vzz_1e21_V_per_m2": 1.87, "asymmetry": 0.83, "isotope": "25Mg", "quadrupole_coupling_size_MHz": 9.02, "highest_NQR_line_MHz": 2.45}, "Fe1": {"Vzz_1e21_V_per_m2": 17.4, "asymmetry": 0.22}, "Fe2": {"Vzz_1e21_V_per_m2": 11.7, "asymmetry": 0.45}, "B1": {"Vzz_1e21_V_per_m2": 2.24, "asymmetry": 0.82, "Vzz_axis": "at 88° to its shortest bond (to O)", "isotope": "11B", "quadrupole_coupling_size_MHz": 2.2, "highest_NQR_line_MHz": 1.22}, "B2": {"Vzz_1e21_V_per_m2": 2.55, "asymmetry": 0.45, "Vzz_axis": "at 86° to its shortest bond (to O)", "isotope": "11B", "quadrupole_coupling_size_MHz": 2.5, "highest_NQR_line_MHz": 1.29}, "P1": {"Vzz_1e21_V_per_m2": 5.05, "asymmetry": 0.25}, "P2": {"Vzz_1e21_V_per_m2": 4.58, "asymmetry": 0.36}, "P3": {"Vzz_1e21_V_per_m2": 5.35, "asymmetry": 0.33}, "P4": {"Vzz_1e21_V_per_m2": 5.55, "asymmetry": 0.48}, "O1": {"Vzz_1e21_V_per_m2": 8.11, "asymmetry": 0.17, "isotope": "17O", "quadrupole_coupling_size_MHz": 5.02, "highest_NQR_line_MHz": 1.5}, "O2": {"Vzz_1e21_V_per_m2": 8.54, "asymmetry": 0.34, "isotope": "17O", "quadrupole_coupling_size_MHz": 5.29, "highest_NQR_line_MHz": 1.55}, "O3": {"Vzz_1e21_V_per_m2": 8.31, "asymmetry": 0.32, "isotope": "17O", "quadrupole_coupling_size_MHz": 5.14, "highest_NQR_line_MHz": 1.51}, "O4": {"Vzz_1e21_V_per_m2": 8.79, "asymmetry": 0.21, "isotope": "17O", "quadrupole_coupling_size_MHz": 5.44, "highest_NQR_line_MHz": 1.62}, "O5": {"Vzz_1e21_V_per_m2": 8.47, "asymmetry": 0.31, "isotope": "17O", "quadrupole_coupling_size_MHz": 5.24, "highest_NQR_line_MHz": 1.54}, "O6": {"Vzz_1e21_V_per_m2": 8.14, "asymmetry": 0.47, "isotope": "17O", "quadrupole_coupling_size_MHz": 5.04, "highest_NQR_line_MHz": 1.45}, "O7": {"Vzz_1e21_V_per_m2": 8.83, "asymmetry": 0.05, "isotope": "17O", "quadrupole_coupling_size_MHz": 5.47, "highest_NQR_line_MHz": 1.64}, "O8": {"Vzz_1e21_V_per_m2": -7.22, "asymmetry": 0.61, "isotope": "17O", "quadrupole_coupling_size_MHz": 4.47, "highest_NQR_line_MHz": 1.26}, "O9": {"Vzz_1e21_V_per_m2": 10.7, "asymmetry": 0.17, "isotope": "17O", "quadrupole_coupling_size_MHz": 6.64, "highest_NQR_line_MHz": 1.98}, "O10": {"Vzz_1e21_V_per_m2": 9.02, "asymmetry": 0.27, "isotope": "17O", "quadrupole_coupling_size_MHz": 5.58, "highest_NQR_line_MHz": 1.65}, "O11": {"Vzz_1e21_V_per_m2": 11.5, "asymmetry": 0.26, "isotope": "17O", "quadrupole_coupling_size_MHz": 7.11, "highest_NQR_line_MHz": 2.11}, "O12": {"Vzz_1e21_V_per_m2": 8.71, "asymmetry": 0.31, "isotope": "17O", "quadrupole_coupling_size_MHz": 5.39, "highest_NQR_line_MHz": 1.59}, "O13": {"Vzz_1e21_V_per_m2": 7.66, "asymmetry": 0.1, "isotope": "17O", "quadrupole_coupling_size_MHz": 4.74, "highest_NQR_line_MHz": 1.42}, "O14": {"Vzz_1e21_V_per_m2": 11.9, "asymmetry": 0.17, "isotope": "17O", "quadrupole_coupling_size_MHz": 7.34, "highest_NQR_line_MHz": 2.19}, "O15": {"Vzz_1e21_V_per_m2": 8.69, "asymmetry": 0.3, "isotope": "17O", "quadrupole_coupling_size_MHz": 5.38, "highest_NQR_line_MHz": 1.59}, "O16": {"Vzz_1e21_V_per_m2": 10.4, "asymmetry": 0.58, "isotope": "17O", "quadrupole_coupling_size_MHz": 6.42, "highest_NQR_line_MHz": 1.82}, "O17": {"Vzz_1e21_V_per_m2": -8.35, "asymmetry": 0.59, "isotope": "17O", "quadrupole_coupling_size_MHz": 5.17, "highest_NQR_line_MHz": 1.46}, "O18": {"Vzz_1e21_V_per_m2": 8.99, "asymmetry": 0.22, "isotope": "17O", "quadrupole_coupling_size_MHz": 5.56, "highest_NQR_line_MHz": 1.65}}}, "ground_state": {"method": "r²SCAN+U", "program": "dft", "energy_above_hull_meV_per_atom": 85, "magnetic_order": "ferrimagnetic"}, "notes_on_the_results": {"notes": ["By Löwdin's projections, B1's p orbital along the axis of Vzz holds 0.53 electrons, and the two across it 0.61 each on average; B2's p orbital along the axis of Vzz holds 0.51 electrons, and the two across it 0.62 each on average. These counts move charge from anions to cations, so they compare only between sites with like neighbours, and to about 0.03 electron. In our tests an imbalance of under 0.2 electron followed the gradient poorly.", "Where the asymmetry is near 1, Vzz's sign and axis say little.", "The remaining notes are on the crystal's structure and ground state.", "Another structure of this formula, one from the Materials Project in space group P1 too but with its atoms arranged differently, lies 75 meV per atom below the crystal.", "The electrons with a U may settle in several states, and this is the lowest that a search found in this cell."]}, "run_times": {"this_property": ["r²SCAN+U single point with electric field gradients (29 atoms, 96 k-points, spin-polarised): 2.5 min on 16 vCPUs (Intel Xeon).", "r²SCAN+U single point (29 atoms, 96 k-points, spin-polarised): 2.0 min on 16 vCPUs (AMD EPYC).", "Together these used 73 vCPU-minutes."]}}